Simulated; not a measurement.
{"series": "Quadrupole couplings: pairs of H in oxygen vacancies in amorphous In–Ga–Zn oxide (In:Ga:Zn = 1:2:1)", "what_changes": "the site", "about": "These values are gathered from the members' own records, and the series may have further members that aren't given here. A pair of members is compared in the methods that have both. The methods disagree on it if two put it in opposite orders, each by more than any stated margin, and it's otherwise too close to tell if one is within that margin. Signs are counted likewise. A percentage is null where the mean size is within the margin. Agreement between methods doesn't show that they're right.", "quantities": [{"quantity": "the size of ⁷¹Ga's C_Q at the nearest metal to an H on metal at charge 0, in MHz", "methods_and_checks": ["Plane-wave PAW DFT in VASP 6.6.1, with the potentials In_d, Ga_d_GW, Zn, O and H, at 450 eV, in a periodic amorphous cell of about 72 metal atoms, made self-consistent at the one k-point (¼, ¼, ¼). Each run begins with a rough one in PBEsol, which in a charged cell gives a BRMIX warning, as it starts from neutral atoms. Every run is a single point at a structure that r²SCAN relaxed in our DFT code, in a cell that a learned potential had quenched. A defect's structure is a minimum from a search about one site. It needn't be the lowest there, nor its charge the stable one. The cell has one defect for about 100 O, and a uniform background cancels any charge. Its O are matched to the perfect film's by the least movement, which also names any vacant site, and a distance from the defect is from the nearest of that site and its H. r²SCAN and LAK are meta-GGAs, and HSE06 is a screened hybrid. A quadrupole coupling, as NMR sees it, is C_Q = eQV_zz/h, where V_zz is the largest principal value in size of the electric field gradient at the nucleus, with the atoms at rest and no spin. η is that tensor's asymmetry, from 0 to 1, and near 1 the sign of C_Q means little. Q is 2.85783 for ²H, −25.58 for ¹⁷O, 772 for ¹¹⁵In, 107 for ⁷¹Ga and 122 for ⁶⁷Zn, in mb (Pyykkö, Mol. Phys. 116, 1328, 2018), the last good to 8%. The cores are frozen, so their polarisation is left out. The atoms described are any H, any hydroxyl's O, the nearest metal to any H on metal and, where electrons are trapped, the nearby metal or pair of metals whose spheres gain most s electrons in r²SCAN. Beside an H, those must also match the metals that hold the electrons in our DFT code. If that leaves no O or no metal, the most changed one is added, which is that within 4 Å whose 1s level the defect moves most, up or down. In, Ga and Zn count as bonded to O within 2.65, 2.35 and 2.5 Å, and to H within 2.45, 2.2 and 2.25, and H to O within 1.3. Against PySCF's r²SCAN with all electrons in 11 small molecules, the gradients at In, Ga and Zn were on average 10 to 12% too small with the usual potentials, and 2 to 4% with semicore ones, which free the next s and p shells. With either they were about 4% too small at O, and 3% too large at H. In four cells of amorphous InGaZnO₄, semicore potentials raised In's by 10%, Ga's by 9% and Zn's by 4%. No value here is corrected for that. In five defects' cells with the usual potentials, a cutoff of 600 eV or four k-points moved an element's in r²SCAN by under 1% on average. No larger cell was tried, and no second code has repeated a film. Against seven measured couplings of Zn, Ga and O in crystalline oxides and hydroxides, r²SCAN's median miss was 20%, which misses our bar of 15%, LAK's 20% and HSE06's 18%. r²SCAN's were 20 to 26% too small at three Ga, 43% at the one Zn, and up to 17% too large at three O. With semicore potentials, which we tried afterwards, its median miss was 18%. We found none at In or H, or in a film."], "members": [{"member": "cell 1, site 132, Ga 20 (3 O and 1 H)", "r²SCAN": 19.2, "LAK": 19.4, "HSE06": 20.5}, {"member": "cell 1, site 132, Ga 25 (3 O and 1 H)", "r²SCAN": 21.8, "LAK": 21.6, "HSE06": 22.1}, {"member": "cell 3, site 150, Ga 53 (4 O and 1 H)", "note": "Its form leaves a lasting rearrangement of the film.", "r²SCAN": 8.7, "LAK": 8.9, "HSE06": 9.1}, {"member": "cell 5, site 157, Ga 33 (4 O and 1 H)", "r²SCAN": 21.6, "LAK": 21.9, "HSE06": 22.2}, {"member": "cell 6, site 161, Ga 32 (4 O and 1 H)", "r²SCAN": 11.3, "LAK": 11.5, "HSE06": 11.7}, {"member": "cell 7, site 159, Ga 30 (3 O and 1 H)", "note": "Its form leaves a lasting rearrangement of the film.", "r²SCAN": 25.9, "LAK": 26.0, "HSE06": 26.4}, {"member": "cell 7, site 159, Ga 45 (4 O and 1 H)", "note": "Its form leaves a lasting rearrangement of the film.", "r²SCAN": 25.6, "LAK": 25.8, "HSE06": 26.5}, {"member": "cell 8, site 113, Ga 30 (3 O and 1 H)", "r²SCAN": 22.1, "LAK": 21.9, "HSE06": 22.6}, {"member": "cell 8, site 113, Ga 44 (3 O and 1 H)", "r²SCAN": 9.7, "LAK": 9.7, "HSE06": 10.2}], "agreement": {"margin": 0.2, "all methods": {"on_each_member's_sign": {"agree": 9, "disagree": 0}, "on_each_pair's_order": {"agree": 33, "disagree": 0, "too_close_to_tell": 3}}, "LAK against r²SCAN": {"on_each_member's_sign": {"agree": 9, "disagree": 0}, "on_each_pair's_order": {"agree": 33, "disagree": 0, "too_close_to_tell": 3}, "mean_difference": 0.0889, "mean_absolute_difference_as_percent_of_the_mean_size": 1.0, "mean_absolute_difference_in_changes_between_members_as_percent_of_their_mean_size": 2.6}, "HSE06 against r²SCAN": {"on_each_member's_sign": {"agree": 9, "disagree": 0}, "on_each_pair's_order": {"agree": 34, "disagree": 0, "too_close_to_tell": 2}, "mean_difference": 0.6, "mean_absolute_difference_as_percent_of_the_mean_size": 3.3, "mean_absolute_difference_in_changes_between_members_as_percent_of_their_mean_size": 4.2}}}, {"quantity": "the size of ⁷¹Ga's C_Q at the nearest metal to an H on metal at charge +2, in MHz", "methods_and_checks": ["Plane-wave PAW DFT in VASP 6.6.1, with the potentials In_d, Ga_d_GW, Zn, O and H, at 450 eV, in a periodic amorphous cell of about 72 metal atoms, made self-consistent at the one k-point (¼, ¼, ¼). Each run begins with a rough one in PBEsol, which in a charged cell gives a BRMIX warning, as it starts from neutral atoms. Every run is a single point at a structure that r²SCAN relaxed in our DFT code, in a cell that a learned potential had quenched. A defect's structure is a minimum from a search about one site. It needn't be the lowest there, nor its charge the stable one. The cell has one defect for about 100 O, and a uniform background cancels any charge. Its O are matched to the perfect film's by the least movement, which also names any vacant site, and a distance from the defect is from the nearest of that site and its H. r²SCAN and LAK are meta-GGAs, and HSE06 is a screened hybrid. A quadrupole coupling, as NMR sees it, is C_Q = eQV_zz/h, where V_zz is the largest principal value in size of the electric field gradient at the nucleus, with the atoms at rest and no spin. η is that tensor's asymmetry, from 0 to 1, and near 1 the sign of C_Q means little. Q is 2.85783 for ²H, −25.58 for ¹⁷O, 772 for ¹¹⁵In, 107 for ⁷¹Ga and 122 for ⁶⁷Zn, in mb (Pyykkö, Mol. Phys. 116, 1328, 2018), the last good to 8%. The cores are frozen, so their polarisation is left out. The atoms described are any H, any hydroxyl's O, the nearest metal to any H on metal and, where electrons are trapped, the nearby metal or pair of metals whose spheres gain most s electrons in r²SCAN. Beside an H, those must also match the metals that hold the electrons in our DFT code. If that leaves no O or no metal, the most changed one is added, which is that within 4 Å whose 1s level the defect moves most, up or down. In, Ga and Zn count as bonded to O within 2.65, 2.35 and 2.5 Å, and to H within 2.45, 2.2 and 2.25, and H to O within 1.3. Against PySCF's r²SCAN with all electrons in 11 small molecules, the gradients at In, Ga and Zn were on average 10 to 12% too small with the usual potentials, and 2 to 4% with semicore ones, which free the next s and p shells. With either they were about 4% too small at O, and 3% too large at H. In four cells of amorphous InGaZnO₄, semicore potentials raised In's by 10%, Ga's by 9% and Zn's by 4%. No value here is corrected for that. In five defects' cells with the usual potentials, a cutoff of 600 eV or four k-points moved an element's in r²SCAN by under 1% on average. No larger cell was tried, and no second code has repeated a film. Against seven measured couplings of Zn, Ga and O in crystalline oxides and hydroxides, r²SCAN's median miss was 20%, which misses our bar of 15%, LAK's 20% and HSE06's 18%. r²SCAN's were 20 to 26% too small at three Ga, 43% at the one Zn, and up to 17% too large at three O. With semicore potentials, which we tried afterwards, its median miss was 18%. We found none at In or H, or in a film."], "members": [{"member": "cell 1, site 132, Ga 20 (3 O and 1 H)", "r²SCAN": 23.2, "LAK": 23.4, "HSE06": 23.8}, {"member": "cell 6, site 161, Ga 32 (4 O and 1 H)", "r²SCAN": 9.3, "LAK": 9.4, "HSE06": 9.7}, {"member": "cell 7, site 159, Ga 45 (3 O and 1 H)", "r²SCAN": 27.8, "LAK": 27.9, "HSE06": 28.5}, {"member": "cell 8, site 113, Ga 30 (3 O and 1 H)", "note": "Its form leaves a lasting rearrangement of the film.", "r²SCAN": 11.9, "LAK": 11.9, "HSE06": 12.3}], "agreement": {"margin": 0.2, "all methods": {"on_each_member's_sign": {"agree": 4, "disagree": 0}, "on_each_pair's_order": {"agree": 6, "disagree": 0}}, "LAK against r²SCAN": {"on_each_member's_sign": {"agree": 4, "disagree": 0}, "on_each_pair's_order": {"agree": 6, "disagree": 0}, "mean_difference": 0.1, "mean_absolute_difference_as_percent_of_the_mean_size": 0.6, "mean_absolute_difference_in_changes_between_members_as_percent_of_their_mean_size": 0.9}, "HSE06 against r²SCAN": {"on_each_member's_sign": {"agree": 4, "disagree": 0}, "on_each_pair's_order": {"agree": 6, "disagree": 0}, "mean_difference": 0.525, "mean_absolute_difference_as_percent_of_the_mean_size": 2.9, "mean_absolute_difference_in_changes_between_members_as_percent_of_their_mean_size": 1.6}}}, {"quantity": "the size of ²H's C_Q at an H on metal at charge 0, in MHz", "methods_and_checks": ["Plane-wave PAW DFT in VASP 6.6.1, with the potentials In_d, Ga_d_GW, Zn, O and H, at 450 eV, in a periodic amorphous cell of about 72 metal atoms, made self-consistent at the one k-point (¼, ¼, ¼). Each run begins with a rough one in PBEsol, which in a charged cell gives a BRMIX warning, as it starts from neutral atoms. Every run is a single point at a structure that r²SCAN relaxed in our DFT code, in a cell that a learned potential had quenched. A defect's structure is a minimum from a search about one site. It needn't be the lowest there, nor its charge the stable one. The cell has one defect for about 100 O, and a uniform background cancels any charge. Its O are matched to the perfect film's by the least movement, which also names any vacant site, and a distance from the defect is from the nearest of that site and its H. r²SCAN and LAK are meta-GGAs, and HSE06 is a screened hybrid. A quadrupole coupling, as NMR sees it, is C_Q = eQV_zz/h, where V_zz is the largest principal value in size of the electric field gradient at the nucleus, with the atoms at rest and no spin. η is that tensor's asymmetry, from 0 to 1, and near 1 the sign of C_Q means little. Q is 2.85783 for ²H, −25.58 for ¹⁷O, 772 for ¹¹⁵In, 107 for ⁷¹Ga and 122 for ⁶⁷Zn, in mb (Pyykkö, Mol. Phys. 116, 1328, 2018), the last good to 8%. The cores are frozen, so their polarisation is left out. The atoms described are any H, any hydroxyl's O, the nearest metal to any H on metal and, where electrons are trapped, the nearby metal or pair of metals whose spheres gain most s electrons in r²SCAN. Beside an H, those must also match the metals that hold the electrons in our DFT code. If that leaves no O or no metal, the most changed one is added, which is that within 4 Å whose 1s level the defect moves most, up or down. In, Ga and Zn count as bonded to O within 2.65, 2.35 and 2.5 Å, and to H within 2.45, 2.2 and 2.25, and H to O within 1.3. Against PySCF's r²SCAN with all electrons in 11 small molecules, the gradients at In, Ga and Zn were on average 10 to 12% too small with the usual potentials, and 2 to 4% with semicore ones, which free the next s and p shells. With either they were about 4% too small at O, and 3% too large at H. In four cells of amorphous InGaZnO₄, semicore potentials raised In's by 10%, Ga's by 9% and Zn's by 4%. No value here is corrected for that. In five defects' cells with the usual potentials, a cutoff of 600 eV or four k-points moved an element's in r²SCAN by under 1% on average. No larger cell was tried, and no second code has repeated a film. Against seven measured couplings of Zn, Ga and O in crystalline oxides and hydroxides, r²SCAN's median miss was 20%, which misses our bar of 15%, LAK's 20% and HSE06's 18%. r²SCAN's were 20 to 26% too small at three Ga, 43% at the one Zn, and up to 17% too large at three O. With semicore potentials, which we tried afterwards, its median miss was 18%. We found none at In or H, or in a film."], "members": [{"member": "cell 1, site 132, H 170 (Ga)", "r²SCAN": 0.079, "LAK": 0.082, "HSE06": 0.08}, {"member": "cell 1, site 132, H 171 (InGa)", "r²SCAN": 0.075, "LAK": 0.078, "HSE06": 0.076}, {"member": "cell 2, site 126, H 170 (In2)", "r²SCAN": 0.04, "LAK": 0.042, "HSE06": 0.041}, {"member": "cell 2, site 126, H 171 (InGa)", "r²SCAN": 0.049, "LAK": 0.051, "HSE06": 0.05}, {"member": "cell 3, site 150, H 170 (InGaZn)", "note": "Its form leaves a lasting rearrangement of the film.", "r²SCAN": 0.056, "LAK": 0.058, "HSE06": 0.058}, {"member": "cell 3, site 150, H 171 (InZn)", "note": "Its form leaves a lasting rearrangement of the film.", "r²SCAN": 0.044, "LAK": 0.046, "HSE06": 0.044}, {"member": "cell 4, site 90, H 170 (GaZn)", "note": "Its form leaves a lasting rearrangement of the film.", "r²SCAN": 0.059, "LAK": 0.061, "HSE06": 0.061}, {"member": "cell 4, site 90, H 171 (Zn2)", "note": "Its form leaves a lasting rearrangement of the film.", "r²SCAN": 0.06, "LAK": 0.062, "HSE06": 0.062}, {"member": "cell 5, site 157, H 170 (InZn)", "r²SCAN": 0.093, "LAK": 0.095, "HSE06": 0.095}, {"member": "cell 5, site 157, H 171 (InGa)", "r²SCAN": 0.059, "LAK": 0.061, "HSE06": 0.061}, {"member": "cell 6, site 161, H 170 (InZn)", "r²SCAN": 0.069, "LAK": 0.072, "HSE06": 0.072}, {"member": "cell 6, site 161, H 171 (GaZn)", "r²SCAN": 0.08, "LAK": 0.084, "HSE06": 0.082}, {"member": "cell 7, site 159, H 170 (GaZn)", "note": "Its form leaves a lasting rearrangement of the film.", "r²SCAN": 0.057, "LAK": 0.059, "HSE06": 0.058}, {"member": "cell 7, site 159, H 171 (GaZn)", "note": "Its form leaves a lasting rearrangement of the film.", "r²SCAN": 0.086, "LAK": 0.09, "HSE06": 0.087}, {"member": "cell 8, site 113, H 170 (GaZn)", "r²SCAN": 0.079, "LAK": 0.082, "HSE06": 0.081}, {"member": "cell 8, site 113, H 171 (GaZn)", "r²SCAN": 0.1, "LAK": 0.103, "HSE06": 0.102}], "agreement": {"margin": 0.002, "all methods": {"on_each_member's_sign": {"agree": 16, "disagree": 0}, "on_each_pair's_order": {"agree": 111, "disagree": 0, "too_close_to_tell": 9}}, "LAK against r²SCAN": {"on_each_member's_sign": {"agree": 16, "disagree": 0}, "on_each_pair's_order": {"agree": 111, "disagree": 0, "too_close_to_tell": 9}, "mean_difference": 0.00256, "mean_absolute_difference_as_percent_of_the_mean_size": 3.8, "mean_absolute_difference_in_changes_between_members_as_percent_of_their_mean_size": 3.7}, "HSE06 against r²SCAN": {"on_each_member's_sign": {"agree": 16, "disagree": 0}, "on_each_pair's_order": {"agree": 111, "disagree": 0, "too_close_to_tell": 9}, "mean_difference": 0.00156, "mean_absolute_difference_as_percent_of_the_mean_size": 2.3, "mean_absolute_difference_in_changes_between_members_as_percent_of_their_mean_size": 3.8}}}, {"quantity": "the size of ²H's C_Q at an H on metal at charge +2, in MHz", "methods_and_checks": ["Plane-wave PAW DFT in VASP 6.6.1, with the potentials In_d, Ga_d_GW, Zn, O and H, at 450 eV, in a periodic amorphous cell of about 72 metal atoms, made self-consistent at the one k-point (¼, ¼, ¼). Each run begins with a rough one in PBEsol, which in a charged cell gives a BRMIX warning, as it starts from neutral atoms. Every run is a single point at a structure that r²SCAN relaxed in our DFT code, in a cell that a learned potential had quenched. A defect's structure is a minimum from a search about one site. It needn't be the lowest there, nor its charge the stable one. The cell has one defect for about 100 O, and a uniform background cancels any charge. Its O are matched to the perfect film's by the least movement, which also names any vacant site, and a distance from the defect is from the nearest of that site and its H. r²SCAN and LAK are meta-GGAs, and HSE06 is a screened hybrid. A quadrupole coupling, as NMR sees it, is C_Q = eQV_zz/h, where V_zz is the largest principal value in size of the electric field gradient at the nucleus, with the atoms at rest and no spin. η is that tensor's asymmetry, from 0 to 1, and near 1 the sign of C_Q means little. Q is 2.85783 for ²H, −25.58 for ¹⁷O, 772 for ¹¹⁵In, 107 for ⁷¹Ga and 122 for ⁶⁷Zn, in mb (Pyykkö, Mol. Phys. 116, 1328, 2018), the last good to 8%. The cores are frozen, so their polarisation is left out. The atoms described are any H, any hydroxyl's O, the nearest metal to any H on metal and, where electrons are trapped, the nearby metal or pair of metals whose spheres gain most s electrons in r²SCAN. Beside an H, those must also match the metals that hold the electrons in our DFT code. If that leaves no O or no metal, the most changed one is added, which is that within 4 Å whose 1s level the defect moves most, up or down. In, Ga and Zn count as bonded to O within 2.65, 2.35 and 2.5 Å, and to H within 2.45, 2.2 and 2.25, and H to O within 1.3. Against PySCF's r²SCAN with all electrons in 11 small molecules, the gradients at In, Ga and Zn were on average 10 to 12% too small with the usual potentials, and 2 to 4% with semicore ones, which free the next s and p shells. With either they were about 4% too small at O, and 3% too large at H. In four cells of amorphous InGaZnO₄, semicore potentials raised In's by 10%, Ga's by 9% and Zn's by 4%. No value here is corrected for that. In five defects' cells with the usual potentials, a cutoff of 600 eV or four k-points moved an element's in r²SCAN by under 1% on average. No larger cell was tried, and no second code has repeated a film. Against seven measured couplings of Zn, Ga and O in crystalline oxides and hydroxides, r²SCAN's median miss was 20%, which misses our bar of 15%, LAK's 20% and HSE06's 18%. r²SCAN's were 20 to 26% too small at three Ga, 43% at the one Zn, and up to 17% too large at three O. With semicore potentials, which we tried afterwards, its median miss was 18%. We found none at In or H, or in a film."], "members": [{"member": "cell 1, site 132, H 170 (InGa)", "r²SCAN": 0.079, "LAK": 0.082, "HSE06": 0.079}, {"member": "cell 2, site 126, H 170 (InGa)", "r²SCAN": 0.048, "LAK": 0.05, "HSE06": 0.048}, {"member": "cell 3, site 150, H 170 (InZn)", "note": "Its form leaves a lasting rearrangement of the film.", "r²SCAN": 0.054, "LAK": 0.056, "HSE06": 0.056}, {"member": "cell 4, site 90, H 170 (Zn2)", "r²SCAN": 0.046, "LAK": 0.047, "HSE06": 0.047}, {"member": "cell 5, site 157, H 170 (InZn)", "r²SCAN": 0.034, "LAK": 0.035, "HSE06": 0.035}, {"member": "cell 6, site 161, H 170 (GaZn)", "r²SCAN": 0.069, "LAK": 0.072, "HSE06": 0.072}, {"member": "cell 7, site 159, H 170 (Ga)", "r²SCAN": 0.07, "LAK": 0.072, "HSE06": 0.07}, {"member": "cell 8, site 113, H 170 (GaZn)", "note": "Its form leaves a lasting rearrangement of the film.", "r²SCAN": 0.076, "LAK": 0.079, "HSE06": 0.078}], "agreement": {"margin": 0.002, "all methods": {"on_each_member's_sign": {"agree": 8, "disagree": 0}, "on_each_pair's_order": {"agree": 25, "disagree": 0, "too_close_to_tell": 3}}, "LAK against r²SCAN": {"on_each_member's_sign": {"agree": 8, "disagree": 0}, "on_each_pair's_order": {"agree": 26, "disagree": 0, "too_close_to_tell": 2}, "mean_difference": 0.00212, "mean_absolute_difference_as_percent_of_the_mean_size": 3.6, "mean_absolute_difference_in_changes_between_members_as_percent_of_their_mean_size": 4.9}, "HSE06 against r²SCAN": {"on_each_member's_sign": {"agree": 8, "disagree": 0}, "on_each_pair's_order": {"agree": 25, "disagree": 0, "too_close_to_tell": 3}, "mean_difference": 0.00112, "mean_absolute_difference_as_percent_of_the_mean_size": 1.9, "mean_absolute_difference_in_changes_between_members_as_percent_of_their_mean_size": 6.8}}}, {"quantity": "the size of ²H's C_Q at a hydroxyl's H at charge +2, in MHz", "methods_and_checks": ["Plane-wave PAW DFT in VASP 6.6.1, with the potentials In_d, Ga_d_GW, Zn, O and H, at 450 eV, in a periodic amorphous cell of about 72 metal atoms, made self-consistent at the one k-point (¼, ¼, ¼). Each run begins with a rough one in PBEsol, which in a charged cell gives a BRMIX warning, as it starts from neutral atoms. Every run is a single point at a structure that r²SCAN relaxed in our DFT code, in a cell that a learned potential had quenched. A defect's structure is a minimum from a search about one site. It needn't be the lowest there, nor its charge the stable one. The cell has one defect for about 100 O, and a uniform background cancels any charge. Its O are matched to the perfect film's by the least movement, which also names any vacant site, and a distance from the defect is from the nearest of that site and its H. r²SCAN and LAK are meta-GGAs, and HSE06 is a screened hybrid. A quadrupole coupling, as NMR sees it, is C_Q = eQV_zz/h, where V_zz is the largest principal value in size of the electric field gradient at the nucleus, with the atoms at rest and no spin. η is that tensor's asymmetry, from 0 to 1, and near 1 the sign of C_Q means little. Q is 2.85783 for ²H, −25.58 for ¹⁷O, 772 for ¹¹⁵In, 107 for ⁷¹Ga and 122 for ⁶⁷Zn, in mb (Pyykkö, Mol. Phys. 116, 1328, 2018), the last good to 8%. The cores are frozen, so their polarisation is left out. The atoms described are any H, any hydroxyl's O, the nearest metal to any H on metal and, where electrons are trapped, the nearby metal or pair of metals whose spheres gain most s electrons in r²SCAN. Beside an H, those must also match the metals that hold the electrons in our DFT code. If that leaves no O or no metal, the most changed one is added, which is that within 4 Å whose 1s level the defect moves most, up or down. In, Ga and Zn count as bonded to O within 2.65, 2.35 and 2.5 Å, and to H within 2.45, 2.2 and 2.25, and H to O within 1.3. Against PySCF's r²SCAN with all electrons in 11 small molecules, the gradients at In, Ga and Zn were on average 10 to 12% too small with the usual potentials, and 2 to 4% with semicore ones, which free the next s and p shells. With either they were about 4% too small at O, and 3% too large at H. In four cells of amorphous InGaZnO₄, semicore potentials raised In's by 10%, Ga's by 9% and Zn's by 4%. No value here is corrected for that. In five defects' cells with the usual potentials, a cutoff of 600 eV or four k-points moved an element's in r²SCAN by under 1% on average. No larger cell was tried, and no second code has repeated a film. Against seven measured couplings of Zn, Ga and O in crystalline oxides and hydroxides, r²SCAN's median miss was 20%, which misses our bar of 15%, LAK's 20% and HSE06's 18%. r²SCAN's were 20 to 26% too small at three Ga, 43% at the one Zn, and up to 17% too large at three O. With semicore potentials, which we tried afterwards, its median miss was 18%. We found none at In or H, or in a film."], "members": [{"member": "cell 1, site 132, H 171 (Ga2)", "r²SCAN": 0.192, "LAK": 0.189, "HSE06": 0.192}, {"member": "cell 2, site 126, H 171 (In3)", "r²SCAN": 0.282, "LAK": 0.283, "HSE06": 0.284}, {"member": "cell 3, site 150, H 171 (Zn3)", "note": "Its form leaves a lasting rearrangement of the film.", "r²SCAN": 0.306, "LAK": 0.307, "HSE06": 0.307}, {"member": "cell 4, site 90, H 171 (InGa)", "r²SCAN": 0.137, "LAK": 0.132, "HSE06": 0.137}, {"member": "cell 5, site 157, H 171 (In3)", "r²SCAN": 0.276, "LAK": 0.277, "HSE06": 0.277}, {"member": "cell 6, site 161, H 171 (InGa)", "r²SCAN": 0.185, "LAK": 0.182, "HSE06": 0.185}, {"member": "cell 7, site 159, H 171 (InGaZn)", "r²SCAN": 0.234, "LAK": 0.233, "HSE06": 0.235}, {"member": "cell 8, site 113, H 171 (GaZn)", "note": "Its form leaves a lasting rearrangement of the film.", "r²SCAN": 0.219, "LAK": 0.218, "HSE06": 0.219}], "agreement": {"margin": 0.002, "all methods": {"on_each_member's_sign": {"agree": 8, "disagree": 0}, "on_each_pair's_order": {"agree": 28, "disagree": 0}}, "LAK against r²SCAN": {"on_each_member's_sign": {"agree": 8, "disagree": 0}, "on_each_pair's_order": {"agree": 28, "disagree": 0}, "mean_difference": -0.00125, "mean_absolute_difference_as_percent_of_the_mean_size": 0.9, "mean_absolute_difference_in_changes_between_members_as_percent_of_their_mean_size": 3.8}, "HSE06 against r²SCAN": {"on_each_member's_sign": {"agree": 8, "disagree": 0}, "on_each_pair's_order": {"agree": 28, "disagree": 0}, "mean_difference": 0.000625, "mean_absolute_difference_as_percent_of_the_mean_size": 0.3, "mean_absolute_difference_in_changes_between_members_as_percent_of_their_mean_size": 1.2}}}, {"quantity": "the size of ¹⁷O's C_Q at a hydroxyl's O at charge +2, in MHz", "methods_and_checks": ["Plane-wave PAW DFT in VASP 6.6.1, with the potentials In_d, Ga_d_GW, Zn, O and H, at 450 eV, in a periodic amorphous cell of about 72 metal atoms, made self-consistent at the one k-point (¼, ¼, ¼). Each run begins with a rough one in PBEsol, which in a charged cell gives a BRMIX warning, as it starts from neutral atoms. Every run is a single point at a structure that r²SCAN relaxed in our DFT code, in a cell that a learned potential had quenched. A defect's structure is a minimum from a search about one site. It needn't be the lowest there, nor its charge the stable one. The cell has one defect for about 100 O, and a uniform background cancels any charge. Its O are matched to the perfect film's by the least movement, which also names any vacant site, and a distance from the defect is from the nearest of that site and its H. r²SCAN and LAK are meta-GGAs, and HSE06 is a screened hybrid. A quadrupole coupling, as NMR sees it, is C_Q = eQV_zz/h, where V_zz is the largest principal value in size of the electric field gradient at the nucleus, with the atoms at rest and no spin. η is that tensor's asymmetry, from 0 to 1, and near 1 the sign of C_Q means little. Q is 2.85783 for ²H, −25.58 for ¹⁷O, 772 for ¹¹⁵In, 107 for ⁷¹Ga and 122 for ⁶⁷Zn, in mb (Pyykkö, Mol. Phys. 116, 1328, 2018), the last good to 8%. The cores are frozen, so their polarisation is left out. The atoms described are any H, any hydroxyl's O, the nearest metal to any H on metal and, where electrons are trapped, the nearby metal or pair of metals whose spheres gain most s electrons in r²SCAN. Beside an H, those must also match the metals that hold the electrons in our DFT code. If that leaves no O or no metal, the most changed one is added, which is that within 4 Å whose 1s level the defect moves most, up or down. In, Ga and Zn count as bonded to O within 2.65, 2.35 and 2.5 Å, and to H within 2.45, 2.2 and 2.25, and H to O within 1.3. Against PySCF's r²SCAN with all electrons in 11 small molecules, the gradients at In, Ga and Zn were on average 10 to 12% too small with the usual potentials, and 2 to 4% with semicore ones, which free the next s and p shells. With either they were about 4% too small at O, and 3% too large at H. In four cells of amorphous InGaZnO₄, semicore potentials raised In's by 10%, Ga's by 9% and Zn's by 4%. No value here is corrected for that. In five defects' cells with the usual potentials, a cutoff of 600 eV or four k-points moved an element's in r²SCAN by under 1% on average. No larger cell was tried, and no second code has repeated a film. Against seven measured couplings of Zn, Ga and O in crystalline oxides and hydroxides, r²SCAN's median miss was 20%, which misses our bar of 15%, LAK's 20% and HSE06's 18%. r²SCAN's were 20 to 26% too small at three Ga, 43% at the one Zn, and up to 17% too large at three O. With semicore potentials, which we tried afterwards, its median miss was 18%. We found none at In or H, or in a film."], "members": [{"member": "cell 1, site 132, O 142 (Ga2)", "r²SCAN": 5.33, "LAK": 5.32, "HSE06": 5.43}, {"member": "cell 2, site 126, O 91 (In3)", "r²SCAN": 6.18, "LAK": 6.36, "HSE06": 6.22}, {"member": "cell 3, site 150, O 91 (Zn3)", "note": "Its form leaves a lasting rearrangement of the film.", "r²SCAN": 6.78, "LAK": 7.13, "HSE06": 6.76}, {"member": "cell 4, site 90, O 125 (InGa)", "r²SCAN": 6.07, "LAK": 5.78, "HSE06": 6.29}, {"member": "cell 5, site 157, O 149 (In3)", "r²SCAN": 5.96, "LAK": 6.13, "HSE06": 5.97}, {"member": "cell 6, site 161, O 143 (InGa)", "r²SCAN": 5.54, "LAK": 5.3, "HSE06": 5.74}, {"member": "cell 7, site 159, O 162 (InGaZn)", "r²SCAN": 4.24, "LAK": 4.5, "HSE06": 4.29}, {"member": "cell 8, site 113, O 157 (GaZn)", "note": "Its form leaves a lasting rearrangement of the film.", "r²SCAN": 5.81, "LAK": 5.68, "HSE06": 5.92}], "agreement": {"margin": 0.02, "all methods": {"on_each_member's_sign": {"agree": 8, "disagree": 0}, "on_each_pair's_order": {"agree": 25, "disagree": 2, "too_close_to_tell": 1}}, "LAK against r²SCAN": {"on_each_member's_sign": {"agree": 8, "disagree": 0}, "on_each_pair's_order": {"agree": 26, "disagree": 1, "too_close_to_tell": 1}, "mean_difference": 0.0363, "mean_absolute_difference_as_percent_of_the_mean_size": 3.6, "mean_absolute_difference_in_changes_between_members_as_percent_of_their_mean_size": 34.0}, "HSE06 against r²SCAN": {"on_each_member's_sign": {"agree": 8, "disagree": 0}, "on_each_pair's_order": {"agree": 27, "disagree": 1}, "mean_difference": 0.0887, "mean_absolute_difference_as_percent_of_the_mean_size": 1.6, "mean_absolute_difference_in_changes_between_members_as_percent_of_their_mean_size": 12.2}}}, {"quantity": "the size of ¹⁷O's C_Q at the most changed O within 4 Å at charge 0, in MHz", "methods_and_checks": ["Plane-wave PAW DFT in VASP 6.6.1, with the potentials In_d, Ga_d_GW, Zn, O and H, at 450 eV, in a periodic amorphous cell of about 72 metal atoms, made self-consistent at the one k-point (¼, ¼, ¼). Each run begins with a rough one in PBEsol, which in a charged cell gives a BRMIX warning, as it starts from neutral atoms. Every run is a single point at a structure that r²SCAN relaxed in our DFT code, in a cell that a learned potential had quenched. A defect's structure is a minimum from a search about one site. It needn't be the lowest there, nor its charge the stable one. The cell has one defect for about 100 O, and a uniform background cancels any charge. Its O are matched to the perfect film's by the least movement, which also names any vacant site, and a distance from the defect is from the nearest of that site and its H. r²SCAN and LAK are meta-GGAs, and HSE06 is a screened hybrid. A quadrupole coupling, as NMR sees it, is C_Q = eQV_zz/h, where V_zz is the largest principal value in size of the electric field gradient at the nucleus, with the atoms at rest and no spin. η is that tensor's asymmetry, from 0 to 1, and near 1 the sign of C_Q means little. Q is 2.85783 for ²H, −25.58 for ¹⁷O, 772 for ¹¹⁵In, 107 for ⁷¹Ga and 122 for ⁶⁷Zn, in mb (Pyykkö, Mol. Phys. 116, 1328, 2018), the last good to 8%. The cores are frozen, so their polarisation is left out. The atoms described are any H, any hydroxyl's O, the nearest metal to any H on metal and, where electrons are trapped, the nearby metal or pair of metals whose spheres gain most s electrons in r²SCAN. Beside an H, those must also match the metals that hold the electrons in our DFT code. If that leaves no O or no metal, the most changed one is added, which is that within 4 Å whose 1s level the defect moves most, up or down. In, Ga and Zn count as bonded to O within 2.65, 2.35 and 2.5 Å, and to H within 2.45, 2.2 and 2.25, and H to O within 1.3. Against PySCF's r²SCAN with all electrons in 11 small molecules, the gradients at In, Ga and Zn were on average 10 to 12% too small with the usual potentials, and 2 to 4% with semicore ones, which free the next s and p shells. With either they were about 4% too small at O, and 3% too large at H. In four cells of amorphous InGaZnO₄, semicore potentials raised In's by 10%, Ga's by 9% and Zn's by 4%. No value here is corrected for that. In five defects' cells with the usual potentials, a cutoff of 600 eV or four k-points moved an element's in r²SCAN by under 1% on average. No larger cell was tried, and no second code has repeated a film. Against seven measured couplings of Zn, Ga and O in crystalline oxides and hydroxides, r²SCAN's median miss was 20%, which misses our bar of 15%, LAK's 20% and HSE06's 18%. r²SCAN's were 20 to 26% too small at three Ga, 43% at the one Zn, and up to 17% too large at three O. With semicore potentials, which we tried afterwards, its median miss was 18%. We found none at In or H, or in a film."], "members": [{"member": "cell 1, site 132, O 72 (Ga2Zn)", "r²SCAN": 5.06, "LAK": 4.78, "HSE06": 5.22}, {"member": "cell 2, site 126, O 83 (In2Ga2)", "r²SCAN": 2.96, "LAK": 2.76, "HSE06": 3.07}, {"member": "cell 3, site 150, O 150 (In2Zn2)", "note": "Its form leaves a lasting rearrangement of the film.", "r²SCAN": 1.95, "LAK": 1.79, "HSE06": 2.01}, {"member": "cell 4, site 90, O 118 (InGa2)", "note": "Its form leaves a lasting rearrangement of the film.", "r²SCAN": 3.81, "LAK": 3.49, "HSE06": 4.03}, {"member": "cell 5, site 157, O 74 (InGaZn)", "r²SCAN": 2.34, "LAK": 2.24, "HSE06": 2.42}, {"member": "cell 6, site 161, O 92 (InGa2)", "r²SCAN": 5.9, "LAK": 5.54, "HSE06": 6.09}, {"member": "cell 7, site 159, O 161 (Ga2Zn)", "note": "Its form leaves a lasting rearrangement of the film.", "r²SCAN": 5.45, "LAK": 5.11, "HSE06": 5.6}, {"member": "cell 8, site 113, O 138 (Ga3)", "r²SCAN": 4.89, "LAK": 4.52, "HSE06": 5.14}], "agreement": {"margin": 0.02, "all methods": {"on_each_member's_sign": {"agree": 8, "disagree": 0}, "on_each_pair's_order": {"agree": 28, "disagree": 0}}, "LAK against r²SCAN": {"on_each_member's_sign": {"agree": 8, "disagree": 0}, "on_each_pair's_order": {"agree": 28, "disagree": 0}, "mean_difference": -0.266, "mean_absolute_difference_as_percent_of_the_mean_size": 6.6, "mean_absolute_difference_in_changes_between_members_as_percent_of_their_mean_size": 6.6}, "HSE06 against r²SCAN": {"on_each_member's_sign": {"agree": 8, "disagree": 0}, "on_each_pair's_order": {"agree": 28, "disagree": 0}, "mean_difference": 0.152, "mean_absolute_difference_as_percent_of_the_mean_size": 3.8, "mean_absolute_difference_in_changes_between_members_as_percent_of_their_mean_size": 4.5}}}, {"quantity": "the size of ¹¹⁵In's C_Q at the nearest metal to an H on metal at charge 0, in MHz", "methods_and_checks": ["Plane-wave PAW DFT in VASP 6.6.1, with the potentials In_d, Ga_d_GW, Zn, O and H, at 450 eV, in a periodic amorphous cell of about 72 metal atoms, made self-consistent at the one k-point (¼, ¼, ¼). Each run begins with a rough one in PBEsol, which in a charged cell gives a BRMIX warning, as it starts from neutral atoms. Every run is a single point at a structure that r²SCAN relaxed in our DFT code, in a cell that a learned potential had quenched. A defect's structure is a minimum from a search about one site. It needn't be the lowest there, nor its charge the stable one. The cell has one defect for about 100 O, and a uniform background cancels any charge. Its O are matched to the perfect film's by the least movement, which also names any vacant site, and a distance from the defect is from the nearest of that site and its H. r²SCAN and LAK are meta-GGAs, and HSE06 is a screened hybrid. A quadrupole coupling, as NMR sees it, is C_Q = eQV_zz/h, where V_zz is the largest principal value in size of the electric field gradient at the nucleus, with the atoms at rest and no spin. η is that tensor's asymmetry, from 0 to 1, and near 1 the sign of C_Q means little. Q is 2.85783 for ²H, −25.58 for ¹⁷O, 772 for ¹¹⁵In, 107 for ⁷¹Ga and 122 for ⁶⁷Zn, in mb (Pyykkö, Mol. Phys. 116, 1328, 2018), the last good to 8%. The cores are frozen, so their polarisation is left out. The atoms described are any H, any hydroxyl's O, the nearest metal to any H on metal and, where electrons are trapped, the nearby metal or pair of metals whose spheres gain most s electrons in r²SCAN. Beside an H, those must also match the metals that hold the electrons in our DFT code. If that leaves no O or no metal, the most changed one is added, which is that within 4 Å whose 1s level the defect moves most, up or down. In, Ga and Zn count as bonded to O within 2.65, 2.35 and 2.5 Å, and to H within 2.45, 2.2 and 2.25, and H to O within 1.3. Against PySCF's r²SCAN with all electrons in 11 small molecules, the gradients at In, Ga and Zn were on average 10 to 12% too small with the usual potentials, and 2 to 4% with semicore ones, which free the next s and p shells. With either they were about 4% too small at O, and 3% too large at H. In four cells of amorphous InGaZnO₄, semicore potentials raised In's by 10%, Ga's by 9% and Zn's by 4%. No value here is corrected for that. In five defects' cells with the usual potentials, a cutoff of 600 eV or four k-points moved an element's in r²SCAN by under 1% on average. No larger cell was tried, and no second code has repeated a film. Against seven measured couplings of Zn, Ga and O in crystalline oxides and hydroxides, r²SCAN's median miss was 20%, which misses our bar of 15%, LAK's 20% and HSE06's 18%. r²SCAN's were 20 to 26% too small at three Ga, 43% at the one Zn, and up to 17% too large at three O. With semicore potentials, which we tried afterwards, its median miss was 18%. We found none at In or H, or in a film."], "members": [{"member": "cell 2, site 126, In 11 (4 O and 1 H)", "r²SCAN": 266.0, "LAK": 265.0, "HSE06": 278.0}, {"member": "cell 2, site 126, In 16 (5 O and 1 H)", "r²SCAN": 437.0, "LAK": 435.0, "HSE06": 459.0}, {"member": "cell 3, site 150, In 17 (5 O and 2 H)", "note": "Its form leaves a lasting rearrangement of the film.", "r²SCAN": 363.0, "LAK": 364.0, "HSE06": 382.0}], "agreement": {"margin": 2.0, "all methods": {"on_each_member's_sign": {"agree": 3, "disagree": 0}, "on_each_pair's_order": {"agree": 3, "disagree": 0}}, "LAK against r²SCAN": {"on_each_member's_sign": {"agree": 3, "disagree": 0}, "on_each_pair's_order": {"agree": 3, "disagree": 0}, "mean_difference": -0.667, "mean_absolute_difference_as_percent_of_the_mean_size": 0.4, "mean_absolute_difference_in_changes_between_members_as_percent_of_their_mean_size": 1.8}, "HSE06 against r²SCAN": {"on_each_member's_sign": {"agree": 3, "disagree": 0}, "on_each_pair's_order": {"agree": 3, "disagree": 0}, "mean_difference": 17.7, "mean_absolute_difference_as_percent_of_the_mean_size": 5.0, "mean_absolute_difference_in_changes_between_members_as_percent_of_their_mean_size": 5.8}}}, {"quantity": "the size of ⁶⁷Zn's C_Q at the nearest metal to an H on metal at charge +2, in MHz", "methods_and_checks": ["Plane-wave PAW DFT in VASP 6.6.1, with the potentials In_d, Ga_d_GW, Zn, O and H, at 450 eV, in a periodic amorphous cell of about 72 metal atoms, made self-consistent at the one k-point (¼, ¼, ¼). Each run begins with a rough one in PBEsol, which in a charged cell gives a BRMIX warning, as it starts from neutral atoms. Every run is a single point at a structure that r²SCAN relaxed in our DFT code, in a cell that a learned potential had quenched. A defect's structure is a minimum from a search about one site. It needn't be the lowest there, nor its charge the stable one. The cell has one defect for about 100 O, and a uniform background cancels any charge. Its O are matched to the perfect film's by the least movement, which also names any vacant site, and a distance from the defect is from the nearest of that site and its H. r²SCAN and LAK are meta-GGAs, and HSE06 is a screened hybrid. A quadrupole coupling, as NMR sees it, is C_Q = eQV_zz/h, where V_zz is the largest principal value in size of the electric field gradient at the nucleus, with the atoms at rest and no spin. η is that tensor's asymmetry, from 0 to 1, and near 1 the sign of C_Q means little. Q is 2.85783 for ²H, −25.58 for ¹⁷O, 772 for ¹¹⁵In, 107 for ⁷¹Ga and 122 for ⁶⁷Zn, in mb (Pyykkö, Mol. Phys. 116, 1328, 2018), the last good to 8%. The cores are frozen, so their polarisation is left out. The atoms described are any H, any hydroxyl's O, the nearest metal to any H on metal and, where electrons are trapped, the nearby metal or pair of metals whose spheres gain most s electrons in r²SCAN. Beside an H, those must also match the metals that hold the electrons in our DFT code. If that leaves no O or no metal, the most changed one is added, which is that within 4 Å whose 1s level the defect moves most, up or down. In, Ga and Zn count as bonded to O within 2.65, 2.35 and 2.5 Å, and to H within 2.45, 2.2 and 2.25, and H to O within 1.3. Against PySCF's r²SCAN with all electrons in 11 small molecules, the gradients at In, Ga and Zn were on average 10 to 12% too small with the usual potentials, and 2 to 4% with semicore ones, which free the next s and p shells. With either they were about 4% too small at O, and 3% too large at H. In four cells of amorphous InGaZnO₄, semicore potentials raised In's by 10%, Ga's by 9% and Zn's by 4%. No value here is corrected for that. In five defects' cells with the usual potentials, a cutoff of 600 eV or four k-points moved an element's in r²SCAN by under 1% on average. No larger cell was tried, and no second code has repeated a film. Against seven measured couplings of Zn, Ga and O in crystalline oxides and hydroxides, r²SCAN's median miss was 20%, which misses our bar of 15%, LAK's 20% and HSE06's 18%. r²SCAN's were 20 to 26% too small at three Ga, 43% at the one Zn, and up to 17% too large at three O. With semicore potentials, which we tried afterwards, its median miss was 18%. We found none at In or H, or in a film."], "members": [{"member": "cell 3, site 150, Zn 71 (3 O and 1 H)", "note": "Its form leaves a lasting rearrangement of the film.", "r²SCAN": 26.8, "LAK": 27.0, "HSE06": 27.7}, {"member": "cell 4, site 90, Zn 67 (3 O and 1 H)", "r²SCAN": 17.1, "LAK": 17.1, "HSE06": 17.6}, {"member": "cell 5, site 157, Zn 68 (3 O and 1 H)", "r²SCAN": 18.5, "LAK": 18.6, "HSE06": 18.4}], "agreement": {"margin": 0.2, "all methods": {"on_each_member's_sign": {"agree": 3, "disagree": 0}, "on_each_pair's_order": {"agree": 3, "disagree": 0}}, "LAK against r²SCAN": {"on_each_member's_sign": {"agree": 3, "disagree": 0}, "on_each_pair's_order": {"agree": 3, "disagree": 0}, "mean_difference": 0.1, "mean_absolute_difference_as_percent_of_the_mean_size": 0.5, "mean_absolute_difference_in_changes_between_members_as_percent_of_their_mean_size": 2.1}, "HSE06 against r²SCAN": {"on_each_member's_sign": {"agree": 3, "disagree": 0}, "on_each_pair's_order": {"agree": 3, "disagree": 0}, "mean_difference": 0.433, "mean_absolute_difference_as_percent_of_the_mean_size": 2.4, "mean_absolute_difference_in_changes_between_members_as_percent_of_their_mean_size": 10.3}}}, {"quantity": "the size of ⁶⁷Zn's C_Q at the nearest metal to an H on metal at charge 0, in MHz", "methods_and_checks": ["Plane-wave PAW DFT in VASP 6.6.1, with the potentials In_d, Ga_d_GW, Zn, O and H, at 450 eV, in a periodic amorphous cell of about 72 metal atoms, made self-consistent at the one k-point (¼, ¼, ¼). Each run begins with a rough one in PBEsol, which in a charged cell gives a BRMIX warning, as it starts from neutral atoms. Every run is a single point at a structure that r²SCAN relaxed in our DFT code, in a cell that a learned potential had quenched. A defect's structure is a minimum from a search about one site. It needn't be the lowest there, nor its charge the stable one. The cell has one defect for about 100 O, and a uniform background cancels any charge. Its O are matched to the perfect film's by the least movement, which also names any vacant site, and a distance from the defect is from the nearest of that site and its H. r²SCAN and LAK are meta-GGAs, and HSE06 is a screened hybrid. A quadrupole coupling, as NMR sees it, is C_Q = eQV_zz/h, where V_zz is the largest principal value in size of the electric field gradient at the nucleus, with the atoms at rest and no spin. η is that tensor's asymmetry, from 0 to 1, and near 1 the sign of C_Q means little. Q is 2.85783 for ²H, −25.58 for ¹⁷O, 772 for ¹¹⁵In, 107 for ⁷¹Ga and 122 for ⁶⁷Zn, in mb (Pyykkö, Mol. Phys. 116, 1328, 2018), the last good to 8%. The cores are frozen, so their polarisation is left out. The atoms described are any H, any hydroxyl's O, the nearest metal to any H on metal and, where electrons are trapped, the nearby metal or pair of metals whose spheres gain most s electrons in r²SCAN. Beside an H, those must also match the metals that hold the electrons in our DFT code. If that leaves no O or no metal, the most changed one is added, which is that within 4 Å whose 1s level the defect moves most, up or down. In, Ga and Zn count as bonded to O within 2.65, 2.35 and 2.5 Å, and to H within 2.45, 2.2 and 2.25, and H to O within 1.3. Against PySCF's r²SCAN with all electrons in 11 small molecules, the gradients at In, Ga and Zn were on average 10 to 12% too small with the usual potentials, and 2 to 4% with semicore ones, which free the next s and p shells. With either they were about 4% too small at O, and 3% too large at H. In four cells of amorphous InGaZnO₄, semicore potentials raised In's by 10%, Ga's by 9% and Zn's by 4%. No value here is corrected for that. In five defects' cells with the usual potentials, a cutoff of 600 eV or four k-points moved an element's in r²SCAN by under 1% on average. No larger cell was tried, and no second code has repeated a film. Against seven measured couplings of Zn, Ga and O in crystalline oxides and hydroxides, r²SCAN's median miss was 20%, which misses our bar of 15%, LAK's 20% and HSE06's 18%. r²SCAN's were 20 to 26% too small at three Ga, 43% at the one Zn, and up to 17% too large at three O. With semicore potentials, which we tried afterwards, its median miss was 18%. We found none at In or H, or in a film."], "members": [{"member": "cell 4, site 90, Zn 59 (2 O and 1 H)", "note": "Its form leaves a lasting rearrangement of the film.", "r²SCAN": 49.2, "LAK": 50.1, "HSE06": 50.0}, {"member": "cell 4, site 90, Zn 67 (3 O and 1 H)", "note": "Its form leaves a lasting rearrangement of the film.", "r²SCAN": 16.8, "LAK": 17.3, "HSE06": 17.4}, {"member": "cell 5, site 157, Zn 68 (3 O and 1 H)", "r²SCAN": 13.7, "LAK": 13.6, "HSE06": 13.8}, {"member": "cell 6, site 161, Zn 59 (3 O and 2 H)", "r²SCAN": 10.7, "LAK": 10.9, "HSE06": 11.0}], "agreement": {"margin": 0.2, "all methods": {"on_each_member's_sign": {"agree": 4, "disagree": 0}, "on_each_pair's_order": {"agree": 6, "disagree": 0}}, "LAK against r²SCAN": {"on_each_member's_sign": {"agree": 4, "disagree": 0}, "on_each_pair's_order": {"agree": 6, "disagree": 0}, "mean_difference": 0.375, "mean_absolute_difference_as_percent_of_the_mean_size": 1.9, "mean_absolute_difference_in_changes_between_members_as_percent_of_their_mean_size": 2.8}, "HSE06 against r²SCAN": {"on_each_member's_sign": {"agree": 4, "disagree": 0}, "on_each_pair's_order": {"agree": 6, "disagree": 0}, "mean_difference": 0.45, "mean_absolute_difference_as_percent_of_the_mean_size": 2.0, "mean_absolute_difference_in_changes_between_members_as_percent_of_their_mean_size": 2.0}}}]}